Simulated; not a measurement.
{"formula": "HfZrN", "space_group": "P3m1", "property": "plasma frequency and Fermi velocity", "method": {"name": "r²SCAN", "program": "The DFT code and BoltzTraP2 26.3.1", "known_error": "In our tests on 28 metals, its plasma frequencies missed the measured ones by 13% in the median and were mostly too high, most of all in the magnets Fe and FeSn, at 1.7 and 2.6 times the measured."}, "notes": ["BoltzTraP2 interpolated the bands from 506 irreducible k-points. The sums over the Fermi surface are at 300 K, without spin–orbit coupling. The plasma frequency is Drude's, unscreened. All electrons are taken to have one mean free path λ, which isn't calculated. Correlations that make electrons heavier are left out.", "These are the figures of the magnetic order that is given, and can change much with that order."], "caution": "The crystal's structure or ground state is in some doubt; see the notes after the results.", "structure": {"cell": {"a": 3.255, "c": 5.215}, "sites": [["Hf", "1a", 0, 0, 0], ["Zr", "1b", "1/3", "2/3", 0.4882], ["N", "1c", "2/3", "1/3", 0.2364]], "relaxed_in": "r²SCAN", "starting_structure": "a calculated one from the Alexandria database"}, "values": {"plasma_frequency_eV": 3.93, "rms_fermi_velocity_1e5_m_per_s": 3.39, "resistivity_times_mean_free_path_1e-16_ohm_m2": 11.9, "lowest_plasma_frequency_eV": 3.83, "highest_plasma_frequency_eV": 4.12, "resistivity_times_mean_free_path_along_best_axis_1e-16_ohm_m2": 11.0, "resistivity_times_mean_free_path_along_worst_axis_1e-16_ohm_m2": 12.5, "spin_polarisation_of_current_percent": 3}, "ground_state": {"method": "r²SCAN", "program": "dft", "energy_above_hull_meV_per_atom": 20, "magnetic_order": "ferromagnetic", "kind_of_order_is_decided_in_this_method": false}, "notes_on_the_results": {"notes": ["The plasma frequency is 3.83 eV in the ab plane and 4.12 along c, with a root mean square of 3.93.", "The resistivity times λ is 12.5 × 10⁻¹⁶ Ω m² in the ab plane and 11.0 along c, with a harmonic mean of 11.9.", "The mean plasma frequency is 2.82 eV for the majority spin and 2.73 eV for the minority spin, which add in squares. In these sums the two spins have 0.36 and 0.46 states per eV and atom, with root-mean-square velocities of 3.69 and 3.13 × 10⁵ m/s. With one relaxation time, the current's spin polarisation is 3%, in favour of the majority spin.", "The remaining notes are on the crystal's structure and ground state.", "DFT often gives a metal weak moments that the real one lacks, so this one's may not be real."]}, "run_times": {"this_property": ["r²SCAN single point with band energies, 3 runs (3 atoms, 5,200 k-points, spin-polarised): from 14 s (bands at 506 k-points) to 16 s (bands at 173 k-points) on 16 vCPUs (AMD EPYC), summing to 45 s.", "BoltzTraP2, band interpolation and Boltzmann transport, 2 runs (3 atoms): 6 s (4 bands, 173 irreducible k-points) and 6 s (5 bands, 506 irreducible k-points) on 4 vCPUs (Intel Xeon).", "Together these used 13 vCPU-minutes."]}}